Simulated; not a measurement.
{"subject": "a clean grain boundary", "material": "Cu (fcc)", "boundary": "Σ97 (940)[001] symmetric tilt boundary", "method": "Plane-wave PAW DFT in our DFT code, at 0 K, without vibrations or spin–orbit coupling. The cell is a periodic bicrystal of 156 atoms, with two equivalent boundaries about 14 Å apart. r²SCAN relaxed its atoms (to 0.01 eV/Å, from a shaken start in place of the program's test for saddles) and its third vector, with the other two held at r²SCAN's bulk lattice. The boundary's energy is the bicrystal's excess over the perfect crystal, on the same k-points in the plane. The work of separation is the energy to part one boundary into two faces in the same repeat, so it has no plastic work and no larger reconstruction. The faces are as the cut leaves them, and may keep part of the boundary. r²SCAN relaxed the faces on a coarser mesh, and their energy is on the bicrystal's. The values in PBEsol and RPBE are single points on r²SCAN's structures, scaled evenly to each method's own bulk volume. The bicrystal's mesh has 56 k-points, a Gaussian smearing of 0.15 eV is extrapolated to none, and the smooth cutoff's middle is 450 eV in r²SCAN, 450 eV in PBEsol and 450 eV in RPBE. The search for lower electronic states was on for these energies.", "search": "Potentials only proposed the structures. 1,354 trials, many with annealing, varied the grains' slide and the boundary's number of atoms, in one coincidence cell alone. Most ran on the learned potential NEP89, and the learned potential PET-MAD ranked the best. The first two searches, which were independent, ended on the same energy. r²SCAN relaxed 6 candidates, and this is the lowest that ended soundly, or the simplest within 0.003 J/m² plus 0.7% of it. The cut is the weakest that the potential found among 110 flat and wavy ones, with the two weakest compared in r²SCAN.", "lab_check": "This sort missed its lab check, of clean boundaries in metals. The median of three of our higher-energy boundaries stood for a polycrystal. The energies were measured hot, and ours are at 0 K. Works of separation are unchecked.", "our_tests": "These are of samples from all our crystals. Of 62 boundaries searched again, about three times as long and from other seeds, 4 fell by 3 to 5% in energy and no other by over 1%. In 30, grains 1.7 times as thick changed the energy by 1.3% on average (at most 6.5%), and the excess volume by 0.03 Å (10% of its mean). Relaxing 13 again, with no symmetry and the program's own tolerances and test for saddles, left 12 within 0.5%, while one grain of the other transformed. On six, VASP's r²SCAN was within 3% of our DFT code's in the work of separation, and in the energy within 4%, or 0.003 J/m² for a twin of 0.02.", "geometry": {"relation": "The upper grain is the lower one turned by 180° about the boundary's normal.", "disorientation_deg": 42.1, "lower_grain's_directions": {"x": "[001]", "y": "[4-90]"}, "r²SCAN_lattice_constants_A": [3.576, 3.576, 3.576], "in_series": ["symmetric tilt about [001], at 47.9° (the tilt angle, which is 0° on (100))"]}, "boundary_energy_J_m2": {"r²SCAN": 1.062, "PBEsol": 1.113, "RPBE": 0.866}, "work_of_separation_J_m2": {"r²SCAN": 2.79, "PBEsol": 2.93, "RPBE": 1.93}, "agreement": "The methods agree on the sign of the boundary's energy, and span 23% of r²SCAN's value. The methods agree on the sign of the work of separation, and span 36% of r²SCAN's value.", "r²SCAN_form": {"about": "A bond joins atoms within 3.05 Å. An atom is disturbed if its nearest shells, of twelve or more atoms, lie, as a root mean square, over a tenth of the shortest bond from their places in either grain. A hole's radius is the distance from its middle to the nearest nucleus. Counts are for one boundary.", "excess_volume_A3_per_A2": 0.32, "repeat_in_coincidence_cells": 1, "repeat's_area_A2": 63.0, "the_boundary's_plane_is": "a mirror", "disturbed_atoms_per_nm2": 31.8, "net_bonds_missing_per_nm2": 14.3, "bonds_cut_in_separation_per_nm2": 55.6, "shortest_distances_A": {"bicrystal": {"Cu–Cu": 2.25}, "bulk": {"Cu–Cu": 2.53}}, "roomiest_hole's_radius_A": {"bicrystal": 2.02, "bulk": 1.79}}, "r²SCAN_sites": {"about": "The 12 most disturbed of the boundary's unlike sites, and then the bulk's.", "columns": ["element", "height_over_the_boundary_A", "in_each_repeat", "bonds", "shortest_bond_A", "mean_bond_A", "voronoi_volume_A3", "bader_charge_e"], "rows": [["Cu", 0.0, 1, 10, 2.44, 2.47, 11.4, -0.1], ["Cu", 0.0, 1, 9, 2.3, 2.4, 10.9, -0.13], ["Cu", 0.0, 1, 12, 2.61, 2.64, 13.5, 0.05], ["Cu", 0.0, 1, 12, 2.58, 2.62, 13.1, 0.04], ["Cu", 0.0, 1, 15, 2.49, 2.78, 14.0, 0.13], ["Cu", 0.0, 1, 14, 2.48, 2.74, 13.8, 0.11], ["Cu", 1.16, 2, 10, 2.33, 2.5, 12.1, -0.06], ["Cu", 1.12, 2, 10, 2.25, 2.46, 11.4, -0.06], ["Cu", 1.13, 2, 10, 2.26, 2.48, 11.8, -0.06], ["Cu", 1.7, 2, 11, 2.46, 2.55, 12.6, 0.03], ["Cu", 1.56, 2, 11, 2.44, 2.54, 12.2, 0.03], ["Cu", 1.31, 2, 12, 2.38, 2.58, 12.1, 0.0], ["Cu", "bulk", null, 12, 2.53, 2.53, 11.4, 0.0]]}, "r²SCAN_other_forms": [{"repeat_in_coincidence_cells": 1, "boundary_energy_J_m2": 1.073, "excess_volume_A3_per_A2": 0.34}], "r²SCAN_structure": {"about": "The relaxed bicrystal, in Cartesian Å. One boundary lies at z = 14.48, and the other at about 0.", "cell": [[3.576, 0.0, 0.0], [1.788, 17.608, 0.0], [0.0, 0.0, 28.951]], "atoms": ["Cu 2.68 10.23 0.00", "Cu 4.47 14.48 0.00", "Cu 0.89 0.66 0.00", "Cu 2.68 4.64 0.00", "Cu 0.89 8.51 0.00", "Cu 2.68 12.72 0.00", "Cu 4.47 16.72 1.12", "Cu 0.89 3.08 1.13", "Cu 2.68 7.08 1.16", "Cu 4.47 11.11 1.31", "Cu 2.68 15.04 1.56", "Cu 2.68 1.49 1.67", "Cu 0.89 5.47 1.70", "Cu 2.68 9.37 2.13", "Cu 4.47 13.41 2.19", "Cu 2.68 17.47 2.53", "Cu 2.68 3.88 2.57", "Cu 0.89 7.79 2.75", "Cu 2.68 11.80 2.89", "Cu 4.47 15.73 3.28", "Cu 0.89 2.20 3.37", "Cu 2.68 6.19 3.47", "Cu 4.47 10.17 3.68", "Cu 2.68 14.11 3.90", "Cu 2.68 0.55 4.09", "Cu 0.89 4.58 4.18", "Cu 2.68 8.52 4.44", "Cu 4.47 12.51 4.58", "Cu 2.68 16.49 4.85", "Cu 2.68 2.94 4.94", "Cu 0.89 6.91 5.14", "Cu 2.68 10.89 5.30", "Cu 4.47 14.84 5.58", "Cu 0.89 1.28 5.70", "Cu 2.68 5.29 5.84", "Cu 4.47 9.26 6.06", "Cu 2.68 13.22 6.27", "Cu 4.47 17.24 6.44", "Cu 0.89 3.66 6.55", "Cu 2.68 7.62 6.79", "Cu 4.47 11.61 6.96", "Cu 2.68 15.59 7.19", "Cu 2.68 2.02 7.29", "Cu 0.89 6.00 7.51", "Cu 2.68 9.99 7.68", "Cu 4.47 13.94 7.93", "Cu 0.89 0.37 8.04", "Cu 2.68 4.38 8.21", "Cu 0.89 8.35 8.42", "Cu 2.68 12.32 8.63", "Cu 4.47 16.33 8.78", "Cu 0.89 2.76 8.89", "Cu 2.68 6.71 9.17", "Cu 4.47 10.70 9.34", "Cu 2.68 14.67 9.54", "Cu 2.68 1.11 9.63", "Cu 0.89 5.10 9.90", "Cu 2.68 9.08 10.03", "Cu 4.47 13.02 10.30", "Cu 2.68 17.06 10.39", "Cu 2.68 3.50 10.57", "Cu 0.89 7.44 10.80", "Cu 2.68 11.42 11.01", "Cu 4.47 15.41 11.10", "Cu 0.89 1.88 11.20", "Cu 2.68 5.81 11.59", "Cu 4.47 9.81 11.73", "Cu 2.68 13.73 11.91", "Cu 2.68 0.14 11.95", "Cu 0.89 4.20 12.29", "Cu 2.68 8.24 12.34", "Cu 4.47 12.14 12.77", "Cu 2.68 16.12 12.81", "Cu 2.68 2.57 12.91", "Cu 0.89 6.50 13.17", "Cu 2.68 10.53 13.31", "Cu 4.47 14.53 13.34", "Cu 0.89 0.88 13.35", "Cu 2.68 7.37 14.48", "Cu 0.89 3.13 14.48", "Cu 4.47 16.95 14.48", "Cu 2.68 12.97 14.48", "Cu 4.47 9.09 14.48", "Cu 2.68 4.89 14.48", "Cu 0.89 0.88 15.60", "Cu 4.47 14.53 15.61", "Cu 2.68 10.53 15.64", "Cu 0.89 6.50 15.78", "Cu 2.68 2.57 16.04", "Cu 2.68 16.12 16.14", "Cu 4.47 12.14 16.18", "Cu 2.68 8.24 16.61", "Cu 0.89 4.20 16.66", "Cu 2.68 0.14 17.01", "Cu 2.68 13.73 17.04", "Cu 4.47 9.81 17.22", "Cu 2.68 5.81 17.36", "Cu 0.89 1.88 17.75", "Cu 4.47 15.41 17.85", "Cu 2.68 11.42 17.94", "Cu 0.89 7.44 18.15", "Cu 2.68 3.50 18.38", "Cu 2.68 17.06 18.57", "Cu 4.47 13.02 18.65", "Cu 2.68 9.08 18.92", "Cu 0.89 5.10 19.05", "Cu 2.68 1.11 19.32", "Cu 2.68 14.67 19.41", "Cu 4.47 10.70 19.61", "Cu 2.68 6.71 19.78", "Cu 0.89 2.76 20.06", "Cu 4.47 16.33 20.17", "Cu 2.68 12.32 20.32", "Cu 0.89 8.35 20.53", "Cu 2.68 4.38 20.74", "Cu 0.89 0.37 20.91", "Cu 4.47 13.94 21.02", "Cu 2.68 9.99 21.27", "Cu 0.89 6.00 21.44", "Cu 2.68 2.02 21.66", "Cu 2.68 15.59 21.76", "Cu 4.47 11.61 21.99", "Cu 2.68 7.62 22.16", "Cu 0.89 3.66 22.40", "Cu 4.47 17.24 22.51", "Cu 2.68 13.22 22.68", "Cu 4.47 9.26 22.89", "Cu 2.68 5.29 23.11", "Cu 0.89 1.28 23.25", "Cu 4.47 14.84 23.37", "Cu 2.68 10.89 23.65", "Cu 0.89 6.91 23.81", "Cu 2.68 2.94 24.01", "Cu 2.68 16.49 24.10", "Cu 4.47 12.51 24.37", "Cu 2.68 8.52 24.51", "Cu 0.89 4.58 24.77", "Cu 2.68 0.55 24.86", "Cu 2.68 14.11 25.05", "Cu 4.47 10.17 25.27", "Cu 2.68 6.19 25.48", "Cu 0.89 2.20 25.58", "Cu 4.47 15.73 25.67", "Cu 2.68 11.80 26.06", "Cu 0.89 7.79 26.20", "Cu 2.68 3.88 26.38", "Cu 2.68 17.47 26.42", "Cu 4.47 13.41 26.76", "Cu 2.68 9.37 26.82", "Cu 0.89 5.47 27.25", "Cu 2.68 1.49 27.28", "Cu 2.68 15.04 27.39", "Cu 4.47 11.11 27.64", "Cu 2.68 7.08 27.79", "Cu 0.89 3.08 27.82", "Cu 4.47 16.72 27.83"]}, "run_times": ["search for the boundary's low forms, on the learned potential NEP89 (in LAMMPS) and the learned potential PET-MAD, 2 runs: 547 to 559 s each on 16 vCPUs (AMD EPYC, Intel Xeon).", "r²SCAN relaxation of the bulk, in our DFT code (1 atoms): 13 s on 16 vCPUs (AMD EPYC).", "r²SCAN relaxation of one form of the boundary, with single points of it and of the perfect crystal, in our DFT code, 6 runs (156 to 158 atoms): 310 to 443 s each on 32 vCPUs (AMD EPYC, Intel Xeon).", "r²SCAN single points of the bicrystal and the perfect crystal, in our DFT code, 2 runs (156 atoms): 2,246 to 2,256 s each on 32 vCPUs (AMD EPYC).", "search for the weakest cut, on the learned potential PET-MAD (156 atoms): 255 s on 16 vCPUs (AMD EPYC).", "r²SCAN relaxation and single point of the cleaved cell, in our DFT code, 2 runs (156 atoms): 2,318 to 2,621 s each on 32 vCPUs (AMD EPYC, Intel Xeon).", "PBEsol relaxation of the bulk, in our DFT code (1 atoms): 12 s on 16 vCPUs (AMD EPYC).", "PBEsol single points of the bicrystal and the perfect crystal, in our DFT code (156 atoms): 640 s on 32 vCPUs (AMD EPYC).", "PBEsol single point of the cleaved cell, in our DFT code (156 atoms): 1,998 s on 32 vCPUs (AMD EPYC).", "RPBE relaxation of the bulk, in our DFT code (1 atoms): 13 s on 16 vCPUs (AMD EPYC).", "RPBE single points of the bicrystal and the perfect crystal, in our DFT code (156 atoms): 1,100 s on 32 vCPUs (AMD EPYC).", "RPBE single point of the cleaved cell, in our DFT code (156 atoms): 1,552 s on 32 vCPUs (AMD EPYC)."]}